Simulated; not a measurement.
{"formula": "NiRh5Zn4", "space_group": "P4/mmm", "property": "optical response and colour of a metal", "method": {"name": "r²SCAN", "program": "dft", "known_error": "In our tests on 21 metals, its reflectance near 633 nm missed the measured one by 4 percentage points in the median, but by 19 to 28 in copper, TiN and AuAl₂, and in an earlier test by 38 in VN."}, "notes": ["The spectrum is that of independent particles, without local fields or spin–orbit coupling. The free electrons' damping isn't calculated, but taken as 0.1 eV. The transitions between bands are smeared by 0.1 eV, and their lifetimes, which would smooth peaks and dips, are left out.", "A reflectance is a flat surface's at normal incidence, and the colour is that of its mirror reflection in daylight. They and ε are means over polarisations. The film is free-standing and has that mean ε, and the sunlight is AM1.5G. The sphere is far smaller than the wavelength, and a value for a range is a mean over photon energy.", "These are the figures of the magnetic order that is given, and can change much with that order. The plasma energy and colour can be far off if the moments are false.", "The lowest plasmon is taken as the first energy at which ε₁ rises through zero with an ε₂ under 2, or under 5 if that zero is sharp. The strongest peak of energy loss can lie far higher. Over 8 eV ε₁ often grazes zero, so the plasmon can be many eV wide, and another zero could have counted. Its energy hasn't been tested against measurement.", "The remaining notes are on the crystal's structure and ground state.", "r²SCAN can give a metal moments that are too large, or that the real one lacks, and can choose the wrong order."], "caution": "The crystal's structure or ground state is in some doubt; see the notes after the results.", "values": {"unscreened_plasma_energy_of_free_electrons_eV": 5.95, "least_unscreened_plasma_energy_over_polarisations_eV": 4.87, "polarisation_of_plasmon_and_onset": "across c", "lowest_plasmon_eV": 19.31, "interband_onset_eV": null, "reflectance_percent": {"450 nm": 56, "550 nm": 56, "633 nm": 56, "650 nm": 57}, "permittivity_at_633_nm": {"ε1": -3.7, "ε2": 17}, "interband_ε2": {"0.5 eV": 59, "0.75 eV": 40, "1 eV": 34, "1.25 eV": 22, "1.5 eV": 18, "2 eV": 17, "3 eV": 12, "5 eV": 4.6}, "plasmonic_quality_−ε1/ε2_at_633_nm": 0.22, "colour_CIELAB": {"L*": 80, "a*": -1, "b*": 0, "C*": 1}, "sunlight_absorbed_by_an_opaque_piece_percent": 34, "daylight_through_a_10_nm_film_percent": 25, "width_of_hyperbolic_range_eV": 0.0, "absorption_of_a_small_sphere_in_water_um2_per_um3": {"400 to 700 nm": 17, "700 to 1350 nm": 5.2}, "mean_interband_ε2_from_800_to_2500_nm": 33}, "structure": {"cell": {"a": 2.976, "c": 14.863}, "sites": [["Ni", "1a", 0, 0, 0], ["Rh", "1d", 0.5, 0.5, 0.5], ["Rh", "2h", 0.5, 0.5, 0.0957], ["Rh", "2h", 0.5, 0.5, 0.2979], ["Zn", "2g", 0, 0, 0.1981], ["Zn", "2g", 0, 0, 0.3992]], "relaxed_in": "r²SCAN", "starting_structure": "a calculated one from the Alexandria database"}, "ground_state": {"method": "r²SCAN", "program": "dft", "energy_above_hull_meV_per_atom": 19, "magnetic_order": "ferromagnetic", "kind_of_order_is_decided_in_this_method": false}, "notes_on_the_results": {"notes": ["The free electrons' plasma energy is 5.95 eV (6.4 across c and 4.9 along c). The plasmon is given for light polarised across c, where the crystal conducts best. That polarisation's ε₁ first rises through zero at 5.00 eV, but with an ε₂ of 4.6 that is too damped to count as a plasmon. With such a loss a zero counts only if its width is under a fifth of its energy, and this one's width is 2.56 eV. The lowest zero that is sharp, or has little loss, is the plasmon at 19.31 eV.", "Up to 8 eV, the mean ε₂ of the transitions between bands has a local peak of 6.7 at 5.6 eV. For light polarised across c, the ε₂ of the transitions between bands is already over 1 at 0.3 eV, the lowest energy that is looked at, so no onset is given. A clear window, in which it stays under 1 just above the plasmon, is looked for only where the plasmon lies under 5 eV.", "At 633 nm, depending on the polarisation, it reflects 56% across c and 54% along c, a contrast of 3 points by the unrounded values.", "Between 0.5 and 5 eV, a small sphere of it in water absorbs with its most prominent peak at 4.60 eV, where its cross-section for each volume is 82 μm² per μm³ and ε is −1.6 + 5.1i for the polarisation that absorbs most. The sphere's plasmon needs ε₁ near −3.5 and a small ε₂.", "From 6.34 eV to 6.92 eV, ε₁ is negative for one polarisation and positive for another, and that is the widest of several such stretches. But to count as hyperbolic it has to be larger in size than ε₂ in both, and no such range is 0.05 eV wide. Within that stretch it comes nearest at 6.61 eV, where ε is −0.31 + 4.5i across c and 0.29 + 4.3i along c.", "The remaining notes are on the crystal's structure and ground state.", "The magnetic order is undecided, since the lowest states are too close to rank with confidence."]}, "run_times": {"this_property": ["r²SCAN single point with independent-particle optics (10 atoms, 676 k-points, 338-point k-mesh for the optics, 151 bands, k·p interpolation between the k-points, spin-polarised): 5.2 min on 4 vCPUs (AMD EPYC)."]}}